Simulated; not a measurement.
{"series": "The ions of FeIₙ(CO)2, in the gas", "what_changes": "the number of I ligands, n", "about": "These values are gathered from the members' own records, and the series may have further members that aren't given here. A pair of members is compared in the methods that have both. The methods disagree on it if two put it in opposite orders, each by more than any stated margin, and it's otherwise too close to tell if one is within that margin. Signs are counted likewise. A percentage is null where the mean size is within the margin. Agreement between methods doesn't show that they're right.", "quantities": [{"quantity": "the vertical ionisation energy, in eV", "methods_and_checks": ["Single points in PySCF, in a triple-zeta basis with diffuse functions (quadruple zeta for CCSD(T)), on ωB97X-D3(BJ) structures, with a shared spin–orbit shift and, unless the value is vertical, zero-point energy. A member may never have been made. The check that follows covers only the members that are marked as within it. On 24 measured vertical ionisation energies of transition metals' compounds (d⁰ and d¹⁰ halides and oxides, metallocenes and two carbonyls), ωB97M-V is off by a mean of 0.22 eV (2.3%), which passes the limit of 5% that was set beforehand, as do its trends."], "members": [{"member": "Fe(CO)2", "note": "CCSD(T) is unsure, since its triples move it by 0.60 eV for this value. In the reference determinant of CCSD(T), Fe(CO)2 is a mixture of spins (⟨S²⟩ is 2.26, against 2.00 for a pure triplet), which makes CCSD(T) and B2GP-PLYP-D3(BJ) less sure.", "ωB97M-V": 6.58, "PBE0-D3(BJ)": 6.55, "r²SCAN-D4": 6.66, "B2GP-PLYP-D3(BJ)": 6.94, "CCSD(T)": 6.75}, {"member": "FeI(CO)2", "ωB97M-V": 8.16, "PBE0-D3(BJ)": 8.16, "r²SCAN-D4": 8.26, "B2GP-PLYP-D3(BJ)": 8.21, "CCSD(T)": 7.99}, {"member": "FeI2(CO)2", "note": "The methods disagree on the spin of FeI2(CO)2: the triplet is lower in r²SCAN-D4, by up to 0.05 eV. The relaxed FeI2(CO)2 is taken as the quintet in every method. ωB97M-V is 0.46 eV from CCSD(T) for this value, so the main value is unsure.", "ωB97M-V": 8.91, "PBE0-D3(BJ)": 8.58, "r²SCAN-D4": 8.36, "B2GP-PLYP-D3(BJ)": 8.51, "CCSD(T)": 8.45}], "agreement": {"margin": 0.05, "all methods": {"on_each_member's_sign": {"agree": 3, "disagree": 0}, "on_each_pair's_order": {"agree": 3, "disagree": 0}}, "PBE0-D3(BJ) against ωB97M-V": {"on_each_member's_sign": {"agree": 3, "disagree": 0}, "on_each_pair's_order": {"agree": 3, "disagree": 0}, "mean_difference": -0.12, "mean_absolute_difference_as_percent_of_the_mean_size": 1.5, "mean_absolute_difference_in_changes_between_members_as_percent_of_their_mean_size": 14.2}, "r²SCAN-D4 against ωB97M-V": {"on_each_member's_sign": {"agree": 3, "disagree": 0}, "on_each_pair's_order": {"agree": 3, "disagree": 0}, "mean_difference": -0.123, "mean_absolute_difference_as_percent_of_the_mean_size": 3.1, "mean_absolute_difference_in_changes_between_members_as_percent_of_their_mean_size": 27.9}, "B2GP-PLYP-D3(BJ) against ωB97M-V": {"on_each_member's_sign": {"agree": 3, "disagree": 0}, "on_each_pair's_order": {"agree": 3, "disagree": 0}, "mean_difference": 0.00333, "mean_absolute_difference_as_percent_of_the_mean_size": 3.4, "mean_absolute_difference_in_changes_between_members_as_percent_of_their_mean_size": 32.6}, "CCSD(T) against ωB97M-V": {"on_each_member's_sign": {"agree": 3, "disagree": 0}, "on_each_pair's_order": {"agree": 3, "disagree": 0}, "mean_difference": -0.153, "mean_absolute_difference_as_percent_of_the_mean_size": 3.4, "mean_absolute_difference_in_changes_between_members_as_percent_of_their_mean_size": 27.0}}}, {"quantity": "the adiabatic ionisation energy, in eV", "methods_and_checks": ["Single points in PySCF, in a triple-zeta basis with diffuse functions (quadruple zeta for CCSD(T)), on ωB97X-D3(BJ) structures, with a shared spin–orbit shift and, unless the value is vertical, zero-point energy. A member may never have been made. Each ion has the lowest form that any start reached. Other isomers weren't searched for, and may lie lower. The check that follows covers only the members that are marked as within it. On 23 measured adiabatic ionisation energies of transition metals' compounds (small oxides, carbonyls, Cp compounds and three monofluorides), ωB97M-V is off by a mean of 0.22 eV (2.9%), which passes the limit of 5% that was set beforehand, as do its trends."], "members": [{"member": "Fe(CO)2", "note": "It's within the check. ωB97M-V is 0.37 eV from CCSD(T) for this value, so the main value is unsure. CCSD(T) is unsure, since its triples move it by 0.73 eV for this value. Its own record has more doubts.", "ωB97M-V": 6.28, "PBE0-D3(BJ)": 6.41, "r²SCAN-D4": 6.64, "B2GP-PLYP-D3(BJ)": 6.83, "CCSD(T)": 6.65}, {"member": "FeI(CO)2", "ωB97M-V": 7.74, "PBE0-D3(BJ)": 7.82, "r²SCAN-D4": 8.1, "B2GP-PLYP-D3(BJ)": 7.85, "CCSD(T)": 7.7}, {"member": "FeI2(CO)2", "note": "FeI2(CO)2⁺ has 1 new I–I contact at a bonding distance (3.16 Å). So this value isn't comparable with an intact ion's. The methods disagree on the spin of FeI2(CO)2: the triplet is lower in r²SCAN-D4, by up to 0.05 eV. The relaxed FeI2(CO)2 is taken as the quintet in every method. In r²SCAN-D4 and CCSD(T) the adiabatic ionisation energy is above the vertical one, by up to 0.25 eV in electronic energy, which a method's own lowest structures and states couldn't give. These are single points on ωB97X-D3(BJ)'s, so at least one of the two values is poor there. Its own record has more doubts.", "ωB97M-V": 8.62, "PBE0-D3(BJ)": 8.54, "r²SCAN-D4": 8.62, "B2GP-PLYP-D3(BJ)": 8.56, "CCSD(T)": 8.64}], "agreement": {"margin": 0.05, "all methods": {"on_each_member's_sign": {"agree": 3, "disagree": 0}, "on_each_pair's_order": {"agree": 3, "disagree": 0}}, "PBE0-D3(BJ) against ωB97M-V": {"on_each_member's_sign": {"agree": 3, "disagree": 0}, "on_each_pair's_order": {"agree": 3, "disagree": 0}, "mean_difference": 0.0433, "mean_absolute_difference_as_percent_of_the_mean_size": 1.3, "mean_absolute_difference_in_changes_between_members_as_percent_of_their_mean_size": 9.0}, "r²SCAN-D4 against ωB97M-V": {"on_each_member's_sign": {"agree": 3, "disagree": 0}, "on_each_pair's_order": {"agree": 3, "disagree": 0}, "mean_difference": 0.24, "mean_absolute_difference_as_percent_of_the_mean_size": 3.2, "mean_absolute_difference_in_changes_between_members_as_percent_of_their_mean_size": 15.4}, "B2GP-PLYP-D3(BJ) against ωB97M-V": {"on_each_member's_sign": {"agree": 3, "disagree": 0}, "on_each_pair's_order": {"agree": 3, "disagree": 0}, "mean_difference": 0.2, "mean_absolute_difference_as_percent_of_the_mean_size": 3.2, "mean_absolute_difference_in_changes_between_members_as_percent_of_their_mean_size": 26.1}, "CCSD(T) against ωB97M-V": {"on_each_member's_sign": {"agree": 3, "disagree": 0}, "on_each_pair's_order": {"agree": 3, "disagree": 0}, "mean_difference": 0.117, "mean_absolute_difference_as_percent_of_the_mean_size": 1.9, "mean_absolute_difference_in_changes_between_members_as_percent_of_their_mean_size": 17.5}}}, {"quantity": "the adiabatic electron affinity, in eV", "methods_and_checks": ["Single points in PySCF, in a triple-zeta basis with diffuse functions (quadruple zeta for CCSD(T)), on ωB97X-D3(BJ) structures, with a shared spin–orbit shift and, unless the value is vertical, zero-point energy. A member may never have been made. Each ion has the lowest form that any start reached. Other isomers weren't searched for, and may lie lower. The check that follows covers only the members that are marked as within it. On 36 measured adiabatic electron affinities of transition metals' compounds (mostly oxides and carbonyls, with only two halides), ωB97M-V is off by a mean of 0.20 eV (9.8%), which passes the limit of 12% that was set beforehand, as do its trends."], "members": [{"member": "Fe(CO)2", "note": "The methods disagree on the spin of Fe(CO)2⁻: the quartet is lower in r²SCAN-D4, by up to 0.31 eV. The relaxed Fe(CO)2⁻ is taken as the doublet in every method. The double hybrid lies 0.72 eV outside the other functionals' range for this value. Either side may be wrong, as where one determinant describes a species badly. Its own record has more doubts.", "ωB97M-V": 0.87, "PBE0-D3(BJ)": 1.03, "B2GP-PLYP-D3(BJ)": 0.15, "CCSD(T)": 0.84}, {"member": "FeI(CO)2", "note": "ωB97M-V is 0.40 eV from CCSD(T) for this value, so the main value is unsure. In ωB97M-V, FeI(CO)2⁻ is a mixture of spins (⟨S²⟩ is 2.40, against 2.00 for a pure triplet), and no energy is corrected for that.", "ωB97M-V": 1.93, "PBE0-D3(BJ)": 2.17, "r²SCAN-D4": 2.65, "B2GP-PLYP-D3(BJ)": 1.99, "CCSD(T)": 2.33}, {"member": "FeI2(CO)2", "note": "The methods disagree on the spin of FeI2(CO)2: the triplet is lower in r²SCAN-D4, by up to 0.05 eV. The relaxed FeI2(CO)2 is taken as the quintet in every method. In the reference determinant of B2GP-PLYP-D3(BJ), FeI2(CO)2⁻ is a mixture of spins (⟨S²⟩ is 4.25, against 3.75 for a pure quartet), which makes B2GP-PLYP-D3(BJ) less sure.", "ωB97M-V": 2.84, "PBE0-D3(BJ)": 2.96, "r²SCAN-D4": 3.24, "B2GP-PLYP-D3(BJ)": 2.82, "CCSD(T)": 2.93}]}, {"quantity": "the peak of the total cross section for ionisation by electrons, in Å²", "methods_and_checks": ["The binary-encounter-Bethe (BEB) model, on PySCF's Hartree–Fock orbitals with its threshold moved to DFT's ionisation energy, or on G₀W₀'s levels from ωB97X-D3(BJ). Both have core potentials beyond Ne. On 1 measured peak cross section of a transition metal's compound, BEB on Hartree–Fock's levels is off by 0.30 Å² (2.0%), but that is too few to judge."], "members": [{"member": "Fe(CO)2", "note": "In the reference determinant of CCSD(T), Fe(CO)2 is a mixture of spins (⟨S²⟩ is 2.26, against 2.00 for a pure triplet), which makes CCSD(T) and B2GP-PLYP-D3(BJ) less sure.", "BEB on Hartree–Fock's levels": 8.49, "BEB on G₀W₀'s levels": 10.9}, {"member": "FeI(CO)2", "BEB on Hartree–Fock's levels": 12.9, "BEB on G₀W₀'s levels": 15.1}, {"member": "FeI2(CO)2", "note": "The methods disagree on the spin of FeI2(CO)2: the triplet is lower in r²SCAN-D4, by up to 0.05 eV. The relaxed FeI2(CO)2 is taken as the quintet in every method.", "BEB on Hartree–Fock's levels": 17.8, "BEB on G₀W₀'s levels": 19.8}], "agreement": {"BEB on G₀W₀'s levels against BEB on Hartree–Fock's levels": {"on_each_member's_sign": {"agree": 3, "disagree": 0}, "on_each_pair's_order": {"agree": 3, "disagree": 0}, "mean_difference": 2.2, "mean_absolute_difference_as_percent_of_the_mean_size": 16.9, "mean_absolute_difference_in_changes_between_members_as_percent_of_their_mean_size": 4.4}}}, {"quantity": "the mean static electronic polarisability, in Å³", "methods_and_checks": ["ωB97M-V without its VV10 term, in PySCF, with all electrons in x2c-TZVPPall and diffuse functions. The polarisability is the electronic part alone, from the dipole in small static fields. The check that follows covers only the members that are marked as within it. On 16 measured polarisabilities (of hydrides, halides, three metallocenes and OsO4), ωB97M-V is off by a mean of 0.31 Å³ (3.6%), which passes the limit of 6% that was set beforehand, as do its trends."], "members": [{"member": "Fe(CO)2", "note": "In the reference determinant of CCSD(T), Fe(CO)2 is a mixture of spins (⟨S²⟩ is 2.26, against 2.00 for a pure triplet), which makes CCSD(T) and B2GP-PLYP-D3(BJ) less sure.", "ωB97M-V": 13.8}, {"member": "FeI(CO)2", "ωB97M-V": 15.1}, {"member": "FeI2(CO)2", "note": "The methods disagree on the spin of FeI2(CO)2: the triplet is lower in r²SCAN-D4, by up to 0.05 eV. The relaxed FeI2(CO)2 is taken as the quintet in every method.", "ωB97M-V": 19.9}]}]}